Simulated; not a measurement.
{"formula": "YRhIn2", "space_group": "Cmcm", "property": "orbital make-up of the electronic states", "method": {"name": "r²SCAN, with Löwdin's projections of the states", "program": "our DFT code", "known_error": "In our tests on 61 crystals, our DFT code and VASP agreed within 0.05 eV on a centre and 1 point on a share nine times in ten, but another choice of orbitals often changes a share by 10 to 60% of itself, and typically moves a centre by 0.1 eV, or by 0.3 for an early metal's d and 0.7 for a metal's p."}, "notes": ["Our DFT code projects the states on free atoms' orbitals, made orthogonal by Löwdin's method, and our own script averages over energy, so counts and shares are approximate.", "A shell's centre is the mean energy of the middle 80% of its filled states, over all its element's atoms, and its marks are the means around their 10% and 90% points. Its count includes its share of the bonds, so a formally empty shell has one too.", "Energies are from the Fermi level, and states are counted down to −12 eV, or −17 for Y 4d, In 5s and In 5p. A shell may have gaps between its marks, so its centre is a mean and needn't be a level. Weight in a distant band can pull a mark far out, and the centre too.", "Densities of states are of both spins, and are converged to about 5%, except beside narrow peaks and in dips. Those at the Fermi level are averaged over about 0.1 eV, so beside a steep edge they take in its tail.", "The rest of the states lies in shells that aren't named, such as most elements' outer s, or in no orbital, as between the atoms. Most metals' empty p shells aren't projected on, so their neighbours' counts and shares take in part of that weight.", "The d shell of Y is wide enough to take in part of the neighbours' states, so its weight in the filled states and at the Fermi level can be too high.", "These states are calculated without spin–orbit coupling, which would split In 5p."], "values": {"filled_shells": {"Y 4d": {"electrons_per_atom": 1.9, "centre_eV": -2.43, "lower_mark_eV": -6.1, "upper_mark_eV": -0.3}, "Rh 4d": {"electrons_per_atom": 8.5, "centre_eV": -2.3, "lower_mark_eV": -3.7, "upper_mark_eV": -1.1}, "In 5s": {"electrons_per_atom": 1.0, "centre_eV": -6.15, "lower_mark_eV": -8.2, "upper_mark_eV": -2.3}, "In 5p": {"electrons_per_atom": 2.2, "centre_eV": -2.92, "lower_mark_eV": -6.6, "upper_mark_eV": -0.5}}, "states_at_the_fermi_level_per_eV_per_atom": 0.55, "mean_states_per_eV_per_atom_in_ranges_from_the_fermi_level": {"−1.5 to 0 eV": 0.6, "−0.3 to 0 eV": 0.51, "0 to 0.3 eV": 0.56, "0 to 1.5 eV": 0.4}, "shares_at_the_fermi_level_percent": {"In 5p": 39, "Y 4d": 32, "Rh 4d": 17, "In 5s": 5, "the rest": 7}, "states_at_the_fermi_level_per_eV_per_atom_of_its_element": {"Y 4d": 0.7, "Rh 4d": 0.38, "In 5s": 0.051, "In 5p": 0.42}}, "structure": {"cell": {"a": 4.372, "b": 10.159, "c": 7.797}, "sites": [["Y", "4c", 0, 0.0682, 0.25], ["Rh", "4c", 0, 0.7849, 0.25], ["In", "8f", 0, 0.356, 0.0509]], "relaxed_in": "r²SCAN", "starting_structure": "a calculated one from the Alexandria database"}, "ground_state": {"method": "r²SCAN", "program": "our DFT code", "energy_above_hull_meV_per_atom": 0, "magnetic_order": "none"}, "notes_on_the_results": {"notes": ["Within 1.5 eV of the Fermi level the density of states, per eV and atom and averaged over about 0.1 eV, is highest (0.75) at −1.15 eV. Within 1.5 eV of the Fermi level it is lowest (0.24) at +1.10 eV."]}, "run_times": {"this_property": ["Our DFT code, r²SCAN single point with density of states (8 atoms, 405 k-points, 2,304-point k-mesh for the density of states): 23 s on 16 vCPUs (AMD EPYC)."]}}